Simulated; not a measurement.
{"formula": "CaNi", "space_group": "Cmcm", "property": "Bader charges", "method": {"name": "r²SCAN, with Bader's analysis of the density", "program": "our DFT code", "known_error": "In our tests on over 100 crystals, our DFT code's and VASP's mean charges of an element differed by 0.01 e in the median, and by about 0.3 e at most, in perchlorates, where our DFT code's match a calculation with all the electrons."}, "notes": ["A Bader charge is not an oxidation state: in a salt it's usually smaller, and in an alloy it also counts how the atoms share the space.", "Our own script averages the atoms' charges, and gives any maximum of the density on a bond between two like atoms of a non-metal or metalloid to those atoms.", "Electrons between the atoms, as in an electride, count as an atom's unless the density has a maximum there."], "structure": {"cell": {"a": 4.244, "b": 10.158, "c": 4.053}, "sites": [["Ca", "4c", 0, 0.1436, 0.25], ["Ni", "4c", 0, 0.4542, 0.25]], "relaxed_in": "r²SCAN", "starting_structure": "a calculated one from the Open Quantum Materials Database"}, "values": {"mean_charges_e": {"Ca": 1.27, "Ni": -1.27}, "mean_basin_volumes_Å3": {"Ca": 15.8, "Ni": 27.9}}, "ground_state": {"method": "r²SCAN", "program": "our DFT code", "energy_above_hull_meV_per_atom": 47, "magnetic_order": "none"}, "notes_on_the_results": {"notes": ["The remaining notes are on the crystal's structure and ground state.", "The crystal lies 47 meV per atom above another structure of this formula, one from Alexandria in space group R-3m."]}, "run_times": {"this_property": ["Our DFT code, r²SCAN single point with Bader charges (4 atoms, 2,496 k-points): 48 s on 4 vCPUs (Intel Xeon)."]}}